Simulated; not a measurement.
{"formula": "Zn2TaN3", "space_group": "Cmc2_1", "property": "point defect", "of": {"defect": "Zn on N's site", "site": ["N", "4a", 0, 0.3462, 0.8588]}, "method": {"name": "r²SCAN supercell at one k-point, searched from several starting structures in PBEsol, relaxed in VASP, given its energies by single points in our DFT code, corrected for its size, and set against HSE06's band edges", "program": "VASP 6.6.1 for the supercells' structures, with our DFT code for their energies, our DFT code for the band edges and the permittivity, and pydefect 0.10.1 for the correction", "known_error": "This sort of defect wasn't checked systematically, but donors' levels deeper than 0.1 eV were 0.4 eV from measured ones on average, and anion vacancies' 0.6 eV; formation energies were 0.5 eV off for Schottky and Frenkel pairs, nearly all in halides, and a like calculation of neutral oxygen vacancies was 0.8 eV off. All those tests but the oxygen vacancies' had VASP's energies for the supercells, and not our DFT code's. The cells weren't relaxed again in our DFT code, which would usually change the energies only slightly. A capture's relaxation and emission peak are more sensitive to that."}, "notes": ["The remaining notes are on the crystal's structure and ground state.", "The gap in r²SCAN is typically 20 to 30% too narrow, by our tests."], "caution": "Some of these results are doubtful; see the notes after them.", "structure": {"cell": {"a": 9.798, "b": 5.733, "c": 5.376}, "sites": [["Zn", "8b", 0.1721, 0.1616, 0], ["Ta", "4a", 0, 0.3298, 0.4902], ["N", "4a", 0, 0.3462, 0.8588], ["N", "8b", 0.1596, 0.1699, 0.3776]], "relaxed_in": "r²SCAN", "starting_structure": "a calculated one from the Materials Project"}, "values": {"host_band_gap_eV": 3.5, "stable_charges": [3, 2, 1, 0, -1, -2], "further_charges_may_be_stable": true, "transition_levels": [{"charges": "+3/+2", "above_valence_band_eV": 1.6, "below_conduction_band_eV": 1.89}, {"charges": "+2/+1", "above_valence_band_eV": 1.84, "below_conduction_band_eV": 1.66}, {"charges": "+1/0", "above_valence_band_eV": 2.37, "below_conduction_band_eV": 1.13}, {"charges": "0/-1", "above_valence_band_eV": 2.57, "below_conduction_band_eV": 0.93}, {"charges": "-1/-2", "above_valence_band_eV": 3.28, "below_conduction_band_eV": 0.22}], "formation_energy_with_fermi_level_at_valence_band_top_eV": {"+3": null, "+2": null, "+1": null, "0": 5.63, "-1": 8.2, "-2": 11.47, "-3": 15.08}, "formation_energy_with_fermi_level_in_mid_gap_eV": null, "growth_for_these_energies": {"chemical_potentials_from_elements_at_0_K_eV": {"Zn": 0.0, "N": -0.55}, "in_equilibrium_with": ["elemental Zn", "solid Ta₃N₅ from the Materials Project"]}, "unpaired_electrons": {"+3": null, "+2": null, "+1": null, "0": 1, "-1": 0, "-2": 1}}, "ground_state": {"method": "r²SCAN", "program": "our DFT code", "energy_above_hull_meV_per_atom": 0, "magnetic_order": "none"}, "notes_on_the_results": {"notes": ["Charges from +3 to −3 were calculated, in a supercell of 72 atoms whose images lie 9.8 Å apart. There, at one mean-value k-point, away from Γ, VASP relaxed 19 defect structures with PBEsol, and then, with r²SCAN, the best at each charge that the defect held. A relaxation stops, often at its first step in the second functional, once it is predicted to gain under 4 meV more in the first or 8 meV in the second, and that gain is counted. One that runs out of steps may have up to 50 meV left. The size correction (after Kumagai and Oba) uses a static permittivity of 11.3 to 12.6 by axis. Of two sites it is on the one that is lowest at a charge of −3, by 0.27 eV in PBEsol. Its other charges were started only there, and on another site its levels may differ.", "Aligned by the mean electrostatic potential, HSE06's valence-band top lies 0.60 eV below r²SCAN's, and its conduction-band bottom 0.25 eV above r²SCAN's, whose gap is 2.65 eV with the supercell's settings. These values leave out spin–orbit coupling, which narrows the ground state's gap by 0.04 eV. Unless it is said below, a deep level stays put while those edges move, so its depth changes by that edge's shift.", "The formation energies and levels are from single points in our DFT code with r²SCAN, at the same k-point, on the structures that VASP relaxed: the perfect cell's and the defect's at charges of +3, +2, +1, 0, −1, −2 and −3. The elements' energies are our DFT code's too, as the chemical potentials are. The structures, the spins, the orbitals that decide which states count and the relaxation that follows a capture are VASP's. So are r²SCAN's own gap and band edges above.", "At a charge of −2, with one unpaired electron and 40% of the atoms' spin on three Zn, it has 2 Zn at 2.32 Å and 3 Ta at 2.37 to 2.88 Å, where N had 2 Ta at 1.99 Å and 2 Zn at 2.13 Å. At a charge of −1, it has 2 Zn at 2.39 Å and 3 Ta at 2.44 to 3.00 Å, where N had 2 Ta at 1.99 Å and 2 Zn at 2.13 Å. At a charge of 0, with one unpaired electron and 48% of the atoms' spin on one Zn and two Ta, it has 2 Zn at 2.46 Å and 3 Ta at 2.47 to 3.13 Å, where N had 2 Ta at 1.99 Å and 2 Zn at 2.13 Å, and one Ta atom has moved 0.7 Å away from the defect's site. At a charge of +1, it has 2 Zn at 2.36 Å, 2 N at 2.40 to 2.44 Å and 3 Ta at 2.62 to 2.97 Å, where N had 2 Ta at 1.99 Å and 2 Zn at 2.13 Å, and lies 1.0 Å off the site. At a charge of +2, with one unpaired electron and 73% of the atoms' spin on three Ta, it has 2 N at 2.10 Å and 1 Zn at 2.39 Å, where N had 2 Ta at 1.99 Å and 2 Zn at 2.13 Å (of which 1 Zn is now 3.60 Å away and 2 Ta are now 2.64 to 2.69 Å away), and lies 1.4 Å off the site, and one Ta atom has moved 1.0 Å away from the defect's site.", "By these energies the crystal can't form from N₂ at 1000 K and 1 bar (−1.03 eV for N), so the growth that needs the least of that gas is taken, whether or not it is the best.", "That near the conduction-band bottom, and at so high a charge, (−1/−2) may not lie in the gap at all, given the error of the correction for the cell's size.", "A separate search, for the crystal's doping limits, found this defect lower at a charge of +3, +2, +1 and −1 (for a charged state, that is VASP's energy plus the two codes' difference in this study), though perhaps on another site. So a stable charge or a level may be missing or wrong here.", "With the Fermi level near enough to the valence-band top its energy is below zero, so it would form until it had pushed the Fermi level back.", "At a charge of −3, where it isn't stable, the last carriers may be the band's own, which only so small a cell holds near the defect. The level (−1/−2) lies inside r²SCAN's own conduction band, and would leave the gap if it moved with that edge to HSE06's. The charges +2 and 0 are stable by 0.12 eV at most, which is within this method's error, so they may not all be stable. Its structure at a charge of +3 isn't described here, and may differ by bonds that are broken or made. No charge more positive than +3 was calculated, though it may reach one, so a level may be missing, and the formation energy too high. Only the nearest neighbours are listed, so longer bonds may be left out. HSE06 often makes so wide a gap too narrow, by a few tenths of an eV or, in the widest, by over 2 eV, so levels may lie further from one edge or both than is given, and one just inside the true gap may be missed. The edges' error also passes into the formation energies of charged states, and of those with a shallow or localised carrier.", "At some charges this defect may have a lower structure than the one that is described here, on this site or another. So the values that this is likeliest to change aren't given, and the others are for the structures that were found."]}, "run_times": {"this_property": ["Our DFT code, r²SCAN single point, 9 runs: from 10 s (12 atoms, 72 k-points) to 48 s (72 atoms, 1 k-point) on 4 vCPUs, summing to 4.0 min.", "Our DFT code, HSE06 single point with band energies (12 atoms, 64 k-points, bands at 2 k-points): 38 s on 16 vCPUs (AMD EPYC).", "Our DFT code, r²SCAN single point with band energies (12 atoms, 126 k-points, bands at 4 k-points): 13 s on 4 vCPUs (AMD EPYC).", "Our DFT code, r²SCAN DFPT Γ-point phonons, permittivity and Born charges with their ground state (12 atoms, 90 k-points, further k-points of its own for the field's response): 39 s on 16 vCPUs (Intel Xeon).", "pydefect, finite-size charge corrections, 24 runs: 2 to 3 s each on 4 vCPUs (AMD EPYC), summing to 49 s.", "Its runs, timed or not, include those on the perfect crystal, and any on an element, but not those behind its hull of competing phases."]}}